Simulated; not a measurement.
{"defect": "interstitial O", "place": "6.7 Å into the Si from interface 2, Si(001) under SiO₂", "stack": "SiO₂ on Si(001) (model 3)", "series": ["interstitial O beside site 64 in a stack of SiO₂ on Si(001) (model 3), and in stacks of the same bonding, by the channel's share of Ge", "interstitial O beside site 64 in a stack of SiO₂ on Si(001) (model 3), and in stacks of the same bonding, by the stack's biaxial strain"], "model": "The clean cell has 208 atoms and is 10.9 × 10.9 Å in the plane. It repeats 18 Å of Si and 12 Å of amorphous SiO₂, with no vacuum. In the plane the Si has r²SCAN's lattice constant (a = 5.444 Å). The film is one small, fully bonded network of about 2.2 g/cm³, which stands in for the glass. The channel's atoms with one, two and three bonds to O number 2, 5 and 2 at interface 1, and 2, 5 and 0 at interface 2. The cell is one of 48 networks that were annealed by switching bonds under a model of springs, with six H atoms on chosen sorts of site. The learned potential PET-MAD relaxed the lowest, and r²SCAN chose among eight for a low energy, a clean gap, a small field in the channel and a usual density. The cell was aged until 47 anneals and pushes with PET-MAD proposed nothing that r²SCAN put 0.01 eV lower. r²SCAN then relaxed its atoms and its period. A real interface has many local structures, and this is only one. The disorder of so small a cell leaves a built-in field of about 0.5 V/nm in the film, in HSE06, which shifts its levels with depth.", "method": "Plane-wave PAW DFT in our DFT code, with waves that fade out about a cutoff of 510 eV and end at 561, the one k-point (¼, ¼, ¼) and 0.01 eV of Gaussian smearing. The meta-GGA r²SCAN and the screened hybrid HSE06 each relaxed all the atoms, at a fixed lattice. The learned potential PET-MAD, which knows no charge, relaxed 68 starts near this site and proposed 24 forms. Rough neutral single points, and then the relaxed states' orbitals, suggested which charges could be stable with the Fermi level between about -0.2 and 1.4 eV on HSE06's scale below. No charge past ±4 was tried, nor past ±2 in a cell that differs from the clean one only by an O atom or an added H. r²SCAN relaxed the likeliest forms, and some that were built by rule, with the charge +1, 0 or −2. In each charge that it held, it also relaxed any new form among the lowest two that another learned potential found from those forms and 32 or more distortions. That search had two rounds, whose starts and forms are counted together, repeats included. The second had more and other distortions, and handed up to twice as many forms to r²SCAN. HSE06 relaxed the lowest of them and further starts, with the charge +1 or 0. Each charge's lowest state was then solved again, in every functional, with a free spin and a search for lower electronic states. A charge counts only if it stays at the defect. Its periodic images are removed by this study's own solution of Komsa and Pasquarello's model, with a Gaussian charge and a fitted dipole between layers of calculated permittivity, lined up at the far atoms. As a check, HSE06 relaxed each state again in a cell of twice the area, without that search. A layer's band edges are calculated apart, in the same functional on a k-mesh, and lined up by the potential at its inner atoms. They are the bulk material's, and lack a thin layer's confinement, though a monolayer's are those of the lone sheet. A crystal's have r²SCAN's shift from spin–orbit coupling, which nothing else has, and a glass's lie in the tails of its bands. No energy has vibrations or temperature.", "known_errors": "Against 10 measured levels of dangling bonds at Si and SiC under SiO₂, HSE06 was 0.58 eV off on average (28% of the gap). That failed our check, as it did no better between like cases than predicting no change. On Si its +1/0 levels were on average 0.31 eV too low (28%), and its 0/−1 levels 0.13 eV too high (12%). On SiC those of a C adatom over a second-layer C, which may not be the measured centre, were 2.01 eV too high (62%). Against 46 measured levels of main-group defects in bulk crystals, placed in the middle of such stacks' channels, HSE06 gave a value for 43, and was 0.13 eV off on average (7% of the gap). That missed our marks, but beat predicting no change between like cases. Against 24 measured levels of transition metals placed likewise, HSE06 was 0.18 eV off on average (13% of the gap). That passed our check. Against 9 measured levels in insulators, which are less surely assigned, HSE06 gave a value for 7, and was 0.54 eV off on average (8% of the insulator's calculated gap), mostly too low. That missed our marks, but beat predicting no change between like cases. Against 36 measured valence offsets at insulators, HSE06 was 0.73 eV off on average (36% of their size), mostly too low. That missed our marks, but beat predicting no change between like cases. HSE06's isotropic hyperfine couplings were a median of 22% from 9 measured ones. That missed our marks, but beat predicting no change between like cases. This stack's HSE06 barrier for holes from Si into amorphous SiO₂, as a mean over its interfaces, is 0.69 eV (15%) under the median of 4 laboratories' measurements. This stack's HSE06 barrier for electrons from the valence edge of Si into amorphous SiO₂, as a mean over its interfaces, is 0.55 eV (13%) under the median of 2 laboratories' measurements. A 4×4 k-mesh moved r²SCAN's formation energies of seven defects by up to 0.03 eV (about 1%) in a stack on Si that is 12 Å wide, and a Si vacancy's by 0.18 eV (about 5%) in one of 11 Å. The search for forms had one round unless the method says two, and it can miss a lower one, above all in a glass. After one round, a harder search put some charge over 0.1 eV lower in r²SCAN in 18 of 70 random defects, by 0.55 eV on average (19% of those formation energies) and up to 1.3. After two, a third round did so in 8 of 50 others, by 0.47 eV on average (23% of those formation energies) and up to 1.0. A state with fewer than two unpaired electrons had our DFT code's light search for lower electronic states, and its standard one lowered none of 180 such states. In 139 defects, VASP's r²SCAN levels on the same structures differed by 0.02 eV on average (0.8% of the first layer's HSE06 gap).", "notes": ["A cell of twice the area moves HSE06's energy of charge 0 by +0.17 eV, so the values aren't converged to better than that.", "None of the other charges that were tried gave HSE06 a deep level in that range. This cell can't show a shallow level."], "conventions": "Edges, levels and orbitals count from each functional's own valence edge of Si, where that layer comes nearest to the defect. A formation energy has the Fermi level there, and exchanges atoms with O₂ molecules. Atoms keep their numbers in the clean stack. The near atoms' places count from the defect's centre, with z across the layers. Each is at its periodic image nearest that, so a bond may cross the cell's edge. An IAO charge is an atom's charge in our DFT code's intrinsic atomic orbitals.", "band_edges_eV": {"HSE06": {"Si": {"valence": 0.0, "conduction": 1.13}, "amorphous SiO₂": {"valence": -4.16, "conduction": 3.31}}, "HISS": {"Si": {"valence": 0.0, "conduction": 1.41}, "amorphous SiO₂": {"valence": -4.66, "conduction": 3.89}}, "TASK": {"Si": {"valence": 0.0, "conduction": 1.0}, "amorphous SiO₂": {"valence": -3.93, "conduction": 4.57}}, "r²SCAN": {"Si": {"valence": 0.0, "conduction": 0.76}, "amorphous SiO₂": {"valence": -3.56, "conduction": 2.8}}, "G₀W₀ from HSE06, in the bulk crystal, on HSE06's scale, with no like correction to the defect's levels": {"known_error": "G₀W₀'s edges aren't shown to be better than the hybrids'. It has no vertex terms or vibrations, its gap of Si is 1.41 eV, or 26% over the 1.12 measured at room temperature, and a start from r²SCAN made seven crystals' gaps 6 to 15% narrower.", "Si": {"valence": -0.55, "conduction": 0.86}}}, "lowest held charges as the Fermi level rises through the gap of Si": {"HSE06": ["0"], "HISS": ["0"], "TASK": ["0"], "r²SCAN": ["0"]}, "charge_states": [{"charge": "0", "formation_energy_eV": {"HSE06": -2.78, "HISS": -3.02, "r²SCAN": -2.96}, "in_HSE06": {"net_spin_moment_mu_B": 0, "atoms": [{"atom": "O209", "bonds_angstrom": {"Si46": 1.607, "Si40": 1.609}, "bond_angles_degrees": [172.2], "iao_charge": -0.92}, {"atom": "Si40", "bonds_angstrom": {"O209": 1.609, "Si43": 2.313, "Si25": 2.317, "Si32": 2.339}, "bond_angles_degrees": [100.3, 103.7, 104.7, 112.2, 116.3, 117.1], "iao_charge": 0.57, "iao_charge_in_the_clean_stack": 0.0}, {"atom": "Si46", "bonds_angstrom": {"O209": 1.607, "Si37": 2.328, "Si55": 2.332, "Si54": 2.339}, "bond_angles_degrees": [100.4, 101.7, 106.6, 115.0, 115.1, 115.3], "iao_charge": 0.58, "iao_charge_in_the_clean_stack": 0.0}], "new_bonds_angstrom": {"Si40–O209": 1.61, "Si46–O209": 1.61}, "broken_bonds_angstrom": {"Si40–Si46": 3.21}, "largest_move_of_a_host_atom_angstrom": {"within 5 Å": 0.43, "beyond": 0.13}, "included_correction_for_periodic_images_eV": 0.0, "near_atoms_angstrom": {"O209": [0.0, 0.0, 0.0], "Si46": [-0.83, 0.99, 0.96], "Si40": [1.01, -0.9, -0.88], "Si55": [-2.07, -0.54, 2.19], "Si32": [-0.53, -2.11, -2.16], "Si37": [-2.04, 2.24, -0.59], "Si25": [2.29, 0.66, -2.01], "Si43": [2.24, -2.08, 0.67], "Si54": [0.75, 2.21, 2.18], "Si22": [0.78, 1.97, -3.2], "Si39": [-1.9, -3.31, -0.66], "Si47": [-3.29, -1.93, 0.7], "Si23": [-1.98, -0.61, -3.32], "Si29": [-3.3, 0.77, -1.95], "Si64": [-0.6, -1.95, 3.38], "Si56": [0.79, -3.33, 2.04], "Si30": [-0.55, 3.46, -1.95]}}, "change of HSE06's formation energy in a cell of twice the area, eV": 0.17, "higher_forms_without_the_electronic_search": {"r²SCAN": [{"eV_higher": 0.03, "net_spin_moment_mu_B": 0, "new_bonds_angstrom": {"Si55–O209": 1.62, "Si64–O209": 1.61}, "broken_bonds_angstrom": {"Si55–Si64": 3.19}}, {"eV_higher": 0.1, "net_spin_moment_mu_B": 0, "new_bonds_angstrom": {"Si56–O209": 1.62, "Si64–O209": 1.61}, "broken_bonds_angstrom": {"Si56–Si64": 3.18}}, {"net_spin_moment_mu_B": 0, "new_bonds_angstrom": {"Si64–O209": 1.62, "Si72–O209": 1.63}, "broken_bonds_angstrom": {"Si64–Si72": 3.11}}]}}], "to_add_to_HSE06's_formation_energies_eV": {"with O from amorphous SiO₂ that is in equilibrium with the element Si": 4.29}, "charges_tried_and_not_held": {"HSE06": {"+1": "a hole lay in the stack's own filled states, wholly or in part"}, "r²SCAN": {"+1": "a hole lay in the stack's own filled states, wholly or in part"}}, "agreement_of_the_functionals": {"formation_energies_of_one_sign": "1 of 1"}, "run_times": ["r²SCAN relaxation in our DFT code, 12 runs (208 to 209 atoms): 37 to 463 s each on 16 vCPUs (AMD EPYC, AMD EPYC 9755, Intel Xeon).", "search of the defect's forms with the learned potential PET-MAD, 2 runs (209 atoms): 289 to 417 s each on 16 vCPUs (AMD EPYC).", "r²SCAN single point with a search for lower states in our DFT code, 3 runs (208 to 209 atoms): 67 to 802 s each on 16 vCPUs (AMD EPYC, Intel Xeon).", "r²SCAN rough single points on the proposed forms in our DFT code, 4 runs (209 atoms): 47 to 171 s each on 16 vCPUs (AMD EPYC, Intel Xeon).", "relaxations with a learned potential, and not DFT, 2 runs (209 atoms): 4 to 6 s each on one shared H100.", "HSE06 relaxation in our DFT code, 2 runs (208 to 416 atoms): 17 to 32 s each on one H200.", "HSE06 single point with a search for lower states in our DFT code (208 atoms): 27 s on one H200.", "HSE06 relaxation in our DFT code, 2 runs (209 atoms): 769 to 952 s each on 16 vCPUs (Intel Xeon).", "HSE06 single point with a search for lower states in our DFT code (209 atoms): 1,252 s on 16 vCPUs (Intel Xeon).", "HISS single point with a search for lower states in our DFT code (209 atoms): 1,023 s on 16 vCPUs (Intel Xeon).", "HISS single point with a search for lower states in our DFT code (208 atoms): 50 s on one H200.", "TASK single point with a search for lower states in our DFT code, 2 runs (208 to 209 atoms): 72 to 146 s each on 16 vCPUs (AMD EPYC, Intel Xeon).", "HSE06 relaxation in our DFT code (417 atoms): 661 s on 32 vCPUs (AMD EPYC)."]}